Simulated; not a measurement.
{"material": "amorphous Hf₅₃Zr₄₇ oxynitride with 25% N", "family": "amorphous high-κ oxides", "design": {"base": "Hf", "second": "Zr", "second_percent": 47, "third": null, "third_percent": 0, "fourth": null, "fourth_percent": 0, "nitrogen": 25}, "nominal_atomic_percent": {"Hf": 19.08, "N": 16.0, "O": 48.0, "Zr": 16.92}, "method": "One cell of this glass, which learned potentials quenched from the melt and DFT then relaxed. One cell's values scatter about the glass's. Springs kept the hot anions from pairing. So fast a quench leaves more disorder than a real glass has, and the composition may really crystallise or unmix. VASP then calculated the cells in r²SCAN+rVV10 at one k-point, without spin. A cell counts as relaxed if no force is over 0.15 eV/Å. A learned potential proposes how the ions follow a strain or a field, and directions in which it slides are pinned. That can leave one cell's modulus a fifth too high. The moduli are Voigt's averages, an upper bound. Neighbours are counted within 1.32 times the cation's usual distance to its three nearest anions, and their means are over the cations. The mean bond length averages each kind of bond's median. The formation energy is from the elements' crystals and molecules, whose runs had their own cutoff and k-meshes, with no correction. The electrons' responses are plain r²SCAN's. The spectrum is of independent electrons on a finer mesh, with the empty bands raised by HSE06's shift. Tauc's line is fitted where α is 30,000 to 200,000 per cm, and no gap is given where it ends well below the cells' lowest transitions. The index is at 633 nm, from ε∞ in a finite field, with that spectrum's dispersion.", "check_against_measurements": {"summary": "Against measurements on dense films and bulk glasses of oxides and oxynitrides, this method's mean error, and its root-mean-square error in a change, were: density 1% low and 5% (45 cases); Young's modulus 18% low and 21% (29 cases); index 1% high and 3% (34 cases); dielectric constant κ 3% low and 37% (76 cases); Tauc gap 13% low and 23% (31 cases, and 1 with no value). Over amorphous materials of all sorts, they were 1% high and 2% for 50 bond lengths, and 1% high and 13% for 53 coordination numbers. No formation energy or thermal conductivity was compared.", "properties": {"density": {"bar": "met", "least_change_taken_as_resolved": "12%"}, "Young's modulus": {"bar": "missed, with an error in a change of 21% (23% among films), against a bar of 11% and 64% for predicting no change", "least_change_taken_as_resolved": "26%"}, "refractive index": {"bar": "missed, with an error in a change of 4.1% among films, against a bar of 3.5% and 19% for predicting no change", "least_change_taken_as_resolved": "7%"}, "dielectric constant κ": {"bar": "missed, with an error in a change of 37% (45% among films), against a bar of 15% and 90% for predicting no change", "least_change_taken_as_resolved": "57%"}, "Tauc gap": {"bar": "missed, with an error in a change of 23%, against a bar of 9% and 39% for predicting no change", "least_change_taken_as_resolved": "26%"}, "mean bond length": {"bar": "missed, with an error in a change of 2.7% among films, against a bar of 2% and 22% for predicting no change", "least_change_taken_as_resolved": "4%"}, "mean coordination number": {"bar": "missed, with an error in a change of 13% (15% among films), against a bar of 10% and 69% for predicting no change", "least_change_taken_as_resolved": "17%"}}}, "known_limit": "In the comparison with measurements, five of nine films with much La or Zr had a calculated κ of 1.6 to 1.8 times the measured one, though two of LaLuO₃ had a third too little. So a rise in κ that comes from adding either may not be real.", "atoms_in_the_cell": {"Hf": 19, "N": 16, "O": 48, "Zr": 17}, "density_g_per_cm3": 7.922, "youngs_modulus_gpa": 151.137, "mean_coordination": 6.222, "mean_bond_length_angstrom": 2.134, "formation_energy_ev_per_atom": -3.154, "static_dielectric_constant": 26.794, "refractive_index": 2.369, "tauc_gap_ev": 3.499, "bulk_modulus_gpa": 128.951, "shear_modulus_gpa": 57.922, "electronic_dielectric_constant": 5.323, "hse06_gap_between_levels_at_gamma_ev": 3.631, "failures": [], "structure_from_the_learned_potential": {"cubic_cell_side_angstrom": 10.771, "positions_angstrom": {"Hf": [[3.294, 4.584, 5.86], [9.909, 7.437, 1.677], [7.504, 1.694, 4.973], [9.928, 8.291, 8.936], [9.812, 10.361, 6.251], [4.202, 6.933, 7.95], [9.807, 3.508, 10.29], [8.204, 1.816, 8.112], [2.111, 10.044, 8.071], [4.762, 10.761, 2.268], [0.917, 2.16, 5.61], [7.106, 5.969, 8.755], [10.339, 4.842, 6.916], [2.23, 9.203, 0.538], [7.314, 4.938, 1.001], [6.815, 4.684, 5.764], [1.472, 6.157, 9.727], [8.187, 10.1, 2.761], [9.72, 0.262, 10.517]], "N": [[1.536, 3.872, 6.905], [8.647, 8.173, 3.225], [5.48, 7.314, 9.492], [8.409, 1.902, 10.183], [6.259, 6.698, 1.097], [8.925, 10.569, 8.367], [2.623, 7.141, 0.67], [1.039, 4.238, 10.309], [3.394, 5.405, 9.168], [0.266, 6.525, 8.011], [9.148, 0.662, 1.653], [9.925, 3.216, 8.294], [0.32, 5.927, 2.396], [10.594, 6.147, 5.295], [5.593, 5.311, 7.431], [3.099, 6.601, 6.167]], "O": [[8.437, 5.853, 2.411], [8.485, 10.618, 4.655], [1.142, 1.074, 7.427], [8.493, 5.133, 10.093], [10.641, 8.768, 4.975], [7.175, 6.468, 4.807], [0.457, 9.6, 9.993], [5.345, 8.353, 6.676], [8.595, 9.038, 0.438], [0.329, 9.128, 7.42], [10.482, 3.576, 4.986], [6.147, 3.593, 1.962], [3.304, 2.504, 9.723], [6.517, 0.389, 6.457], [5.08, 4.64, 4.724], [5.942, 1.988, 8.885], [2.765, 1.966, 4.923], [8.872, 3.554, 1.486], [7.903, 7.849, 8.942], [9.267, 1.54, 6.262], [3.941, 0.16, 7.695], [6.373, 9.247, 2.152], [3.432, 4.561, 1.486], [2.682, 10.702, 9.928], [2.708, 10.166, 2.274], [4.732, 7.345, 3.497], [2.715, 4.567, 3.931], [5.98, 4.644, 10.123], [10.511, 7.131, 10.528], [0.415, 0.423, 4.728], [7.163, 2.93, 6.687], [5.742, 1.005, 0.698], [8.322, 5.546, 7.065], [0.472, 1.735, 10.543], [3.617, 1.874, 2.097], [6.184, 10.029, 9.289], [7.977, 3.564, 4.257], [2.405, 9.421, 5.902], [8.545, 8.67, 6.559], [4.497, 10.262, 4.336], [0.508, 8.944, 1.981], [2.609, 8.148, 8.631], [4.135, 2.946, 6.9], [2.171, 7.788, 3.949], [0.677, 3.144, 2.34], [6.785, 0.858, 3.025], [5.451, 2.137, 4.565], [4.456, 9.578, 0.519]], "Zr": [[7.528, 1.903, 1.318], [4.036, 8.301, 5.063], [2.244, 6.17, 2.652], [4.818, 3.656, 8.661], [6.685, 7.286, 2.992], [4.467, 3.434, 3.129], [1.318, 9.66, 3.768], [1.991, 2.887, 0.971], [6.505, 8.629, 0.007], [9.939, 4.335, 3.195], [1.147, 7.481, 6.222], [4.672, 0.595, 9.745], [4.342, 1.065, 5.845], [6.896, 9.488, 7.503], [9.008, 7.353, 5.087], [4.403, 6.07, 0.136], [1.453, 2.794, 8.625]]}}, "structure_relaxed_by_dft": {"cubic_cell_side_angstrom": 10.755, "positions_angstrom": {"Hf": [[3.32, 4.615, 5.891], [9.838, 7.408, 1.641], [7.544, 1.692, 4.96], [9.905, 8.302, 8.864], [9.846, 10.376, 6.227], [4.191, 6.951, 7.975], [9.786, 3.521, 10.309], [8.187, 1.796, 8.112], [2.12, 10.035, 8.038], [4.724, 10.717, 2.252], [1.022, 2.187, 5.526], [7.097, 5.965, 8.752], [10.313, 4.813, 6.88], [2.216, 9.165, 0.469], [7.272, 4.902, 1.016], [6.803, 4.673, 5.755], [1.436, 6.133, 9.714], [8.162, 10.077, 2.735], [9.709, 0.268, 10.524]], "N": [[1.545, 3.867, 6.903], [8.612, 8.154, 3.229], [5.488, 7.275, 9.504], [8.395, 1.906, 10.18], [6.226, 6.663, 1.109], [8.93, 10.534, 8.349], [2.596, 7.102, 0.661], [1.044, 4.205, 10.287], [3.383, 5.398, 9.173], [0.267, 6.515, 7.965], [9.138, 0.697, 1.673], [9.933, 3.192, 8.298], [0.302, 5.914, 2.337], [10.561, 6.109, 5.237], [5.566, 5.304, 7.42], [3.095, 6.628, 6.186]], "O": [[8.418, 5.859, 2.383], [8.523, 10.613, 4.629], [1.164, 1.064, 7.345], [8.481, 5.138, 10.095], [10.61, 8.762, 4.944], [7.142, 6.466, 4.811], [0.446, 9.6, 9.939], [5.354, 8.345, 6.674], [8.551, 9.042, 0.504], [0.358, 9.117, 7.381], [10.487, 3.551, 4.991], [6.095, 3.581, 1.999], [3.306, 2.493, 9.704], [6.531, 0.401, 6.438], [5.062, 4.631, 4.725], [5.948, 1.982, 8.88], [2.882, 2.095, 4.833], [8.849, 3.555, 1.495], [7.885, 7.852, 8.944], [9.255, 1.546, 6.262], [3.969, 0.128, 7.673], [6.323, 9.217, 2.173], [3.406, 4.538, 1.528], [2.66, 10.72, 9.895], [2.692, 10.116, 2.222], [4.669, 7.337, 3.482], [2.683, 4.619, 3.98], [5.989, 4.626, 10.105], [10.485, 7.155, 10.471], [0.493, 0.433, 4.714], [7.168, 2.935, 6.688], [5.748, 0.943, 0.701], [8.305, 5.547, 7.051], [0.473, 1.716, 10.557], [3.619, 1.833, 2.064], [6.186, 10.021, 9.274], [7.995, 3.58, 4.257], [2.405, 9.382, 5.92], [8.571, 8.658, 6.58], [4.461, 10.272, 4.328], [0.48, 8.915, 1.931], [2.618, 8.164, 8.712], [4.133, 2.924, 6.911], [2.139, 7.779, 3.968], [0.692, 3.124, 2.37], [6.773, 0.843, 3.029], [5.517, 2.159, 4.584], [4.43, 9.538, 0.483]], "Zr": [[7.495, 1.906, 1.335], [4.029, 8.31, 5.073], [2.226, 6.164, 2.651], [4.811, 3.652, 8.668], [6.641, 7.268, 2.997], [4.385, 3.392, 3.184], [1.29, 9.63, 3.7], [1.982, 2.837, 0.961], [6.463, 8.619, 0.013], [9.936, 4.345, 3.205], [1.139, 7.469, 6.174], [4.655, 0.6, 9.724], [4.415, 1.094, 5.858], [6.909, 9.474, 7.502], [8.98, 7.349, 5.088], [4.361, 6.025, 0.168], [1.42, 2.765, 8.598]]}}, "run_times": ["melt and quench on the learned potential PET-MAD-S 1.6 (with VASP's single points, to correct its pressure), 6 runs (100 atoms): 5,744 to 8,876 s each on 4 vCPUs (AMD EPYC).", "r²SCAN+rVV10 relaxation in VASP, 6 runs (100 atoms): 529 to 1,305 s each on 16 vCPUs (AMD EPYC).", "r²SCAN response to a field in VASP, 4 runs (100 atoms): 1,483 to 2,143 s each on 16 vCPUs (AMD EPYC).", "r²SCAN+rVV10 force constants in VASP, 4 runs (100 atoms): 546 to 637 s each on 16 vCPUs (AMD EPYC, Intel Xeon).", "r²SCAN+rVV10 elastic constants in VASP, 6 runs (100 atoms): 880 to 1,499 s each on 16 vCPUs (AMD EPYC, Intel Xeon).", "HSE06 levels in VASP, 4 runs (100 atoms): 206 to 336 s each on 16 vCPUs (AMD EPYC).", "r²SCAN optical spectrum in VASP, 4 runs (100 atoms): 595 to 975 s each on 16 vCPUs (AMD EPYC)."]}